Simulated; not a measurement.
{"formula": "Sr3GeSe4", "space_group": "Pmm2", "property": "band gap under pressure", "method": {"name": "r²SCAN+rVV10, from cells of slightly less and more volume with the shape and atoms relaxed, at 0 K", "program": "dft", "known_error": "In our tests of r²SCAN on nine mostly stiff crystals without moments, the gap's dE/d ln V was on average 1.0 eV from the measured one and its dE/dP 7 meV per GPa, though a soft crystal's error per GPa can be many times that."}, "notes": ["The remaining notes are on the crystal's structure and ground state.", "The gap in r²SCAN+rVV10 is typically 20 to 30% too narrow, by our tests."], "caution": "Some of these results are doubtful; see the notes after them.", "values": {"gap_slope_with_pressure_meV_per_GPa": -20.9, "gap_slope_with_log_volume_eV": 0.95, "least_direct_gap_slope_with_log_volume_eV": 1.11, "hydrostatic_bulk_modulus_GPa": 45.6}, "structure": {"cell": {"a": 4.287, "b": 12.236, "c": 4.424}, "sites": [["Sr", "1a", 0, 0, 0], ["Sr", "2h", 0.5, 0.2553, 0.4967], ["Ge", "1b", 0, 0.5, 0.0299], ["Se", "1c", 0.5, 0, 0.4996], ["Se", "1d", 0.5, 0.5, 0.3894], ["Se", "2g", 0, 0.2581, 0.9977]], "relaxed_in": "r²SCAN+rVV10", "starting_structure": "a calculated one from the Open Quantum Materials Database"}, "ground_state": {"method": "r²SCAN+rVV10", "program": "dft", "energy_above_hull_meV_per_atom": 69, "band_gap_eV": 1.41, "magnetic_order": "none"}, "notes_on_the_results": {"notes": ["With 2% less and more volume (steps of 0.02 in ln V), and the shape and atoms relaxed, the pressure changes by +0.95 and −0.87 GPa, which is a bulk modulus of 45.6 GPa. Each 1% of volume changes a by 0.31%, b by 0.33% and c by 0.36%.", "The r²SCAN+rVV10 gap changes by −19 meV when squeezed and by +19 meV when stretched, so dE/d ln V is 0.95 eV and dE/dP is −20.9 meV per GPa.", "The least direct gap changes by −22 meV when squeezed and by +22 meV when stretched, so its dE/d ln V is 1.11 eV and its dE/dP is −24.3 meV per GPa.", "A slope of under 1 eV in the volume is within the method's error, so even its sign is unsure.", "The remaining notes are on the crystal's structure and ground state.", "The crystal's relaxation began in space group Pm with 8 atoms in the primitive cell, and ended within 0.03 Å of the higher symmetry of space group Pmm2.", "Another structure of this formula, one from Alexandria in space group Pmn2_1, lies 19 meV per atom below the crystal."]}, "run_times": {"this_property": ["r²SCAN+rVV10 relaxation in a fixed cell, 7 runs (8 atoms, 168 k-points): from 10 s (1 step) to 30 s (8 steps) on 16 vCPUs, summing to 2.1 min.", "r²SCAN+rVV10 single point with band energies, 3 runs (8 atoms, 36 k-points): from 19 s (bands at 46 k-points) to 22 s (bands at 61 k-points) on 4 vCPUs (AMD EPYC), summing to 62 s.", "Together these used 37 vCPU-minutes."]}}